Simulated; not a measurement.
{"formula": "CaMn(HAsO4)2·2H2O", "space_group": "P-1", "property": "effective masses", "method": {"name": "r²SCAN+U+rVV10 without spin–orbit coupling or phonons, as the bare bands' conductivity masses, averaged over each edge's carriers at 300 K", "program": "The DFT code and BoltzTraP2 26.3.1"}, "notes": ["A carrier's mass is the harmonic mean over directions.", "The distance to the next band is the least at one k-point, among the states within 0.1 eV of the edge.", "The moments are held in their order, which a real crystal may have lost at 300 K. Another order, even of nearly the same energy, can halve or double a heavy mass.", "Values are capped at 50 mₑ. A heavier mass is only rough, and the interpolation's noise can make it far too light.", "These masses can depend strongly on the U, and with the same U two codes differed by a quarter in one of our tests. Real carriers in such a crystal may hop as small polarons, which are left out.", "The remaining notes are on the crystal's structure and ground state.", "In our tests on oxides of divalent Mn or Ni, the gap in r²SCAN with a U was mostly too narrow, by up to 1.8 eV.", "r²SCAN+U+rVV10 can choose the wrong magnetic order, or give one to a crystal that really has none."], "caution": "Some of these results are doubtful; see the notes after them.", "values": {"electron_mass_mₑ": 0.5, "electron_masses_by_direction_mₑ": {"at 8° from [1−10]": 0.48, "at 13° from [11−1]": 0.49, "at 18° from [101]": 0.53}, "electron_mass_within_layers_mₑ": 0.51, "electron_density_of_states_mass_mₑ": 0.49, "effective_density_of_conduction_states_at_300_K_per_cm3": 8.6e+18, "distance_to_the_next_conduction_band_of_its_spin_eV": 1.12, "hole_mass_mₑ": "over 50", "hole_masses_by_direction_mₑ": {"at 2° from [110]": 46, "at 2° from the normal to the ab plane": "over 50", "at 6° from [1−10]": "over 50"}, "hole_mass_within_layers_mₑ": "over 50", "hole_density_of_states_mass_mₑ": 16, "effective_density_of_valence_states_at_300_K_per_cm3": 1.6e+21, "distance_to_the_next_valence_band_of_its_spin_eV": 0.02}, "structure": {"cell": {"a": 6.938, "b": 7.566, "c": 8.389, "alpha": 83.77, "beta": 82.16, "gamma": 81.4}, "sites": [["Ca", "2i", 0.1297, 0.393, 0.1711], ["Mn", "2i", 0.3348, 0.6545, 0.4228], ["H", "2i", 0.1483, 0.1048, 0.9444], ["H", "2i", 0.2432, -0.0336, 0.6857], ["H", "2i", 0.2213, 0.0175, 0.104], ["H", "2i", 0.2924, 1.0176, 0.341], ["H", "2i", 0.4245, 0.716, 0.0524], ["H", "2i", 0.5013, 0.9267, 0.2643], ["As", "2i", 0.1662, 0.2696, 0.5799], ["As", "2i", 0.3654, 0.6324, 0.8185], ["O", "2i", 0.0546, 0.6291, 0.3456], ["O", "2i", 0.1365, 0.1196, 0.0593], ["O", "2i", 0.1602, 0.1925, 0.402], ["O", "2i", 0.1799, 0.5276, 0.9102], ["O", "2i", 0.2333, 0.092, 0.7214], ["O", "2i", 0.3072, 0.765, 0.6534], ["O", "2i", 0.341, 0.403, 0.5729], ["O", "2i", 0.3627, 0.9101, 0.2867], ["O", "2i", 0.4166, 0.7836, 0.9462], ["O", "2i", 0.4222, 0.5092, 0.205]], "relaxed_in": "r²SCAN+U+rVV10 (U = 1.7 eV on Mn)", "starting_structure": "a measured one from the Crystallography Open Database"}, "ground_state": {"method": "r²SCAN+U+rVV10", "program": "dft", "energy_above_hull_meV_per_atom": 10, "magnetic_order": "antiferromagnetic"}, "notes_on_the_results": {"notes": ["Holes: 45.7 mₑ at 2° from [110], 310 at 2° from the normal to the ab plane and 390 at 6° from [1−10], with a harmonic mean of 110. Within the layers the mass runs from 79 mₑ at 3° from a to 310 at 6° from the normal to the ab plane, with a harmonic mean of 130. Their density-of-states mass, with all bands and valleys, is 16.1 mₑ. At the edge's own wavevector, the next band of its spin lies 0.07 eV lower. Among the states within 0.1 eV of the edge, that vertical distance falls to about 0.02 eV.", "The magnetic cell is twice as large as the crystal's primitive cell. That folds the bands, so the next band can be the same one, brought from another wavevector."], "on_the_method": {"known_error": "We have no test on magnets or on bands as narrow as its holes', whose masses depend strongly on the functional and the U, and whose real carriers often hop as small polarons."}}, "run_times": {"this_property": ["r²SCAN+U+rVV10 single point with band energies, 7 runs (80 atoms, 48 k-points, spin-polarised): from 2.0 min (bands at 37 k-points) to 5.6 min (bands at 136 k-points) on 16 vCPUs (AMD EPYC), summing to 33 min.", "BoltzTraP2, band interpolation and Boltzmann transport (80 atoms, 10 bands, 384 irreducible k-points): 5 s on 4 vCPUs (AMD EPYC).", "Together these used 8.7 vCPU-hours."]}}